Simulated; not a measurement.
{"material": "amorphous SiO₂/largely crystalline HfO₂ with an oxide layer of 50% Ge and 50% Nb", "family": "dipole layers between amorphous silica and largely crystalline hafnia", "design": {"dopant": "Nb", "codopant": "Ge", "share": 50}, "added_cations_1e14_per_cm2": {"Ge": 3.63, "Nb": 3.63}, "method": "Learned potentials made this structure. NEP89 quenched the two films, and PET-MAD relaxed them, and then, with every mass set to 25 u, melted the middle of the stack at 5000 K, held it at 3200 K for 4.5 ps, cooled it to 1400 K in 9 ps and then to 100 K, and relaxed it. r²SCAN at 500 eV (PAW, Γ point, dipole correction) then relaxed it for up to 12 steps, towards 0.12 eV/Å. Atoms tagged 0 stayed where the potentials put them, and those tagged 2 moved as one body. The undoped stacks' and crystalline oxides' values were calculated beforehand in the DFT code, with the same PAW files. A threshold shift is the vacuum step of a blank, which is the same stack with a layer of HfO₂, less this stack's.", "check_against_measurements": "This method missed its check: for six elements, differences between mean shifts were 0.32 V off, where 0.25 was allowed and predicting no change gives 0.44. That supports a large change's direction, and not its size. The other quantities are unchecked. No measured shift was compared for Ge. No measured shift was compared for Nb.", "limits": "There is no silicon channel, gate metal or fixed charge, and the layer was put at the interface by hand. The potentials have no explicit long-range electrostatics. PET-MAD's energies favour large dipoles more than r²SCAN's do, so it probably exaggerates differences between layers. The slab's free faces can set its gap. The melt's height is fixed by an assumed volume for each oxide, which the added thickness mostly repeats.", "note": "This is one small glass. Its step scatters from glass to glass by 0.6 to 1.2 V, depending on the layer, so only the mean of many is a prediction. A state's shares are as the DFT code divides it among the atoms, and another division would give other shares.", "zero_of_the_shifts": "The blank only adds HfO₂ to HfO₂, which should shift nothing, yet its vacuum step lies 0.26 ± 0.05 V from that of the stack with no layer, for an unknown cause. So the zero of these shifts is unsure by about that much, and those from the blank were mostly more negative than the measured ones. This layer's mean shift is negative from the blank and positive from the stack with no layer, so the calculation doesn't show which way it moves a threshold.", "threshold_shift_of_all_cells_V": {"mean": -0.135, "standard_error": 0.064, "cells": 125, "mean_from_the_stack_with_no_layer": 0.124}, "r2SCAN": {"vacuum_step_hafnia_less_silica_eV": -0.582, "slab_gap_eV": 2.533, "highest_filled_state_shares": {"O": 0.96, "Si": 0.0, "Hf": 0.04, "Nb": 0.0, "Ge": 0.0}, "lowest_empty_state_shares": {"O": 0.32, "Si": 0.0, "Hf": 0.04, "Nb": 0.63, "Ge": 0.01}, "threshold_shift_V": -0.694, "largest_force_left_eV_per_angstrom": 0.087, "dopants": {"Ge": {"effective_coordination_number": 4.17, "oxygen_bond_angstrom": 1.772, "share_of_its_oxygens_on_Si": 0.25, "share_of_its_oxygens_on_Hf": 0.56}, "Nb": {"effective_coordination_number": 5.02, "oxygen_bond_angstrom": 1.953, "share_of_its_oxygens_on_Si": 0.05, "share_of_its_oxygens_on_Hf": 0.8}}, "Si_O_Si_bridges": 44, "oxygens_on_one_Si": 8, "O_O_bonds": 0}, "structure_from_the_learned_potentials": {"cell_angstrom": [10.5, 10.5, 30.0], "elements": "O O O O O O Si O Si Si Si O O O O O Si Si Si O O O O O O Si Si Si O O O Si O O O O Si O O O O Si O O O O Si Si O O Si Si O O Si O O O O O Si Si Si Si O O O Si O O O Si O O Hf O O Hf Hf Hf O O O Hf O O O O Hf O O O Hf O O Hf O O O O Hf O Hf O O Hf O O O O O O Hf Hf Hf O Hf Hf O O O Hf Hf O Hf O O O Hf O Hf O O O O O O O O Hf Hf O O Hf O Nb Nb Nb O O O O O O O Ge Ge O O O O O Ge O O O Nb Ge O O", "tags": "01000110010010111010110110011101111010000110111101110000110000011010101022221112112112212212212122211122122221112211111112221112121121212122221111111111111111111111111111", "positions_angstrom": [[2.609, 7.785, 8.453], [9.145, 3.452, 12.34], [5.663, 5.964, 8.67], [4.306, 8.141, 6.505], [8.296, 1.01, 6.341], [8.344, 8.532, 11.965], [8.441, 2.426, 11.323], [8.242, 5.737, 7.665], [5.286, 4.387, 8.604], [10.205, 4.641, 12.049], [10.488, 8.053, 6.619], [6.395, 3.799, 7.594], [9.68, 5.115, 15.858], [2.153, 3.563, 5.885], [5.005, 3.768, 10.067], [1.556, 9.861, 9.321], [1.978, 5.199, 13.948], [8.825, 5.439, 6.178], [1.303, 8.26, 9.196], [3.838, 4.085, 7.942], [4.996, 1.084, 10.444], [3.24, 4.239, 13.863], [0.274, 1.742, 6.175], [6.906, 2.777, 11.237], [5.591, 9.348, 13.805], [6.728, 1.001, 6.672], [0.624, 3.317, 6.419], [4.382, 8.32, 13.489], [7.867, 6.914, 9.905], [9.13, 2.744, 9.853], [6.477, 1.127, 8.299], [5.844, 0.164, 9.427], [0.487, 4.366, 10.623], [7.1, 9.955, 10.19], [4.622, 2.586, 12.505], [6.797, 8.0, 7.689], [0.192, 3.21, 9.514], [1.538, 8.068, 6.101], [9.853, 0.628, 8.369], [2.889, 5.972, 6.43], [6.051, 10.086, 6.248], [6.295, 6.002, 13.684], [0.992, 1.83, 9.938], [4.785, 4.361, 5.525], [4.746, 2.581, 15.236], [6.879, 6.309, 12.209], [4.64, 3.447, 13.88], [0.344, 0.376, 9.6], [9.567, 6.902, 5.881], [10.146, 2.149, 16.681], [8.403, 9.954, 11.168], [8.165, 6.966, 11.494], [9.976, 4.324, 5.849], [4.895, 9.647, 8.569], [7.15, 6.618, 8.482], [6.222, 2.207, 5.688], [9.472, 6.092, 11.939], [9.897, 9.973, 10.548], [7.487, 4.775, 5.416], [0.604, 3.731, 7.973], [3.409, 4.463, 6.408], [5.507, 8.925, 7.251], [6.265, 3.812, 5.974], [5.338, 2.545, 11.068], [0.666, 4.493, 13.341], [0.049, 7.833, 8.27], [9.552, 4.307, 18.559], [2.859, 7.511, 6.869], [5.912, 4.448, 13.835], [9.984, 9.557, 6.27], [8.458, 0.901, 11.931], [9.77, 0.587, 6.762], [8.817, 3.646, 22.57], [1.824, 8.897, 22.577], [7.068, 10.31, 23.056], [3.568, 1.251, 24.584], [7.586, 7.347, 20.347], [8.819, 6.849, 16.011], [4.042, 2.008, 16.978], [5.319, 2.398, 24.158], [0.082, 4.866, 20.891], [2.767, 0.595, 18.019], [3.573, 8.942, 24.536], [8.953, 10.402, 17.223], [3.685, 4.337, 20.606], [1.821, 6.175, 22.768], [7.07, 6.501, 24.58], [10.485, 10.106, 20.872], [7.069, 5.06, 23.054], [1.82, 3.647, 22.573], [8.126, 8.935, 15.954], [5.322, 3.644, 22.572], [3.569, 10.31, 23.059], [3.448, 0.17, 20.873], [8.819, 8.895, 22.574], [3.535, 5.449, 18.552], [0.071, 6.501, 24.582], [5.318, 0.923, 22.77], [7.07, 1.252, 24.58], [5.601, 8.266, 16.828], [6.262, 9.717, 15.619], [0.555, 6.764, 17.774], [8.818, 2.398, 24.155], [3.571, 3.692, 24.53], [8.116, 9.108, 18.541], [1.822, 7.646, 24.16], [1.82, 0.924, 22.769], [0.069, 1.252, 24.582], [3.571, 6.499, 24.58], [2.08, 0.577, 14.984], [2.147, 8.813, 19.197], [8.069, 6.466, 17.875], [0.07, 10.312, 23.058], [3.57, 5.06, 23.054], [1.621, 0.193, 19.91], [3.231, 6.983, 17.264], [3.754, 9.094, 17.55], [0.244, 4.036, 17.057], [7.118, 10.163, 20.943], [4.332, 3.594, 18.221], [0.242, 7.676, 15.223], [5.32, 7.647, 24.156], [1.82, 2.398, 24.158], [0.069, 8.943, 24.533], [5.332, 0.217, 20.275], [10.097, 7.388, 20.116], [5.021, 9.0, 19.196], [8.819, 0.922, 22.768], [8.842, 5.622, 19.797], [5.318, 8.895, 22.571], [6.541, 7.604, 18.644], [5.84, 2.198, 20.516], [5.32, 6.172, 22.765], [2.338, 6.276, 20.007], [7.067, 8.943, 24.53], [2.134, 6.499, 13.032], [7.07, 3.694, 24.532], [1.745, 4.329, 18.55], [0.067, 3.694, 24.529], [0.069, 5.062, 23.055], [8.82, 7.647, 24.159], [8.82, 6.174, 22.768], [8.452, 1.196, 18.757], [8.755, 9.042, 20.484], [1.833, 5.513, 15.579], [1.285, 9.412, 14.616], [1.167, 1.0, 16.677], [5.688, 3.9, 20.033], [1.357, 2.212, 20.14], [5.374, 5.973, 19.074], [3.755, 8.427, 11.964], [0.297, 0.074, 18.199], [1.228, 7.484, 10.601], [10.335, 10.345, 15.615], [1.904, 8.937, 16.563], [7.067, 1.878, 18.057], [1.174, 7.384, 19.376], [4.909, 6.829, 13.833], [2.118, 2.684, 16.614], [7.376, 6.467, 14.782], [7.27, 0.944, 16.447], [3.083, 8.57, 14.45], [2.077, 7.901, 12.031], [4.507, 0.001, 16.287], [6.835, 3.554, 18.432], [5.479, 1.101, 18.372], [1.687, 3.962, 20.443], [1.587, 7.125, 16.369], [7.205, 4.778, 20.784], [1.077, 9.164, 12.769]]}, "structure_after_r2SCAN": {"cell_angstrom": [10.5, 10.5, 30.0], "elements": "O O O O O O Si O Si Si Si O O O O O Si Si Si O O O O O O Si Si Si O O O Si O O O O Si O O O O Si O O O O Si Si O O Si Si O O Si O O O O O Si Si Si Si O O O Si O O O Si O O Hf O O Hf Hf Hf O O O Hf O O O O Hf O O O Hf O O Hf O O O O Hf O Hf O O Hf O O O O O O Hf Hf Hf O Hf Hf O O O Hf Hf O Hf O O O Hf O Hf O O O O O O O O Hf Hf O O Hf O Nb Nb Nb O O O O O O O Ge Ge O O O O O Ge O O O Nb Ge O O", "tags": "01000110010010111010110110011101111010000110111101110000110000011010101022221112112112212212212122211122122221112211111112221112121121212122221111111111111111111111111111", "positions_angstrom": [[2.609, 7.785, 8.453], [9.236, 3.477, 12.366], [5.663, 5.964, 8.67], [4.306, 8.141, 6.505], [8.296, 1.01, 6.341], [8.382, 8.598, 11.949], [8.468, 2.486, 11.358], [8.242, 5.737, 7.665], [5.286, 4.387, 8.604], [10.217, 4.731, 12.045], [10.488, 8.053, 6.619], [6.395, 3.799, 7.594], [9.601, 5.564, 15.885], [2.153, 3.563, 5.885], [5.05, 3.778, 10.066], [1.568, 9.911, 9.245], [1.93, 5.529, 13.962], [8.825, 5.439, 6.178], [1.306, 8.305, 9.18], [3.838, 4.085, 7.942], [5.058, 1.134, 10.507], [3.212, 4.596, 13.826], [0.274, 1.742, 6.175], [6.932, 2.855, 11.358], [5.514, 9.744, 13.805], [6.728, 1.001, 6.672], [0.624, 3.317, 6.419], [4.318, 8.699, 13.495], [7.86, 6.954, 9.89], [9.122, 2.803, 9.871], [6.477, 1.127, 8.299], [5.838, 0.186, 9.442], [0.495, 4.426, 10.618], [7.112, 9.987, 10.186], [4.614, 2.815, 12.548], [6.797, 8.0, 7.689], [0.188, 3.256, 9.524], [1.538, 8.068, 6.101], [9.853, 0.628, 8.369], [2.889, 5.972, 6.43], [6.051, 10.086, 6.248], [6.222, 6.335, 13.694], [0.984, 1.874, 9.944], [4.785, 4.361, 5.525], [4.66, 2.963, 15.27], [6.815, 6.507, 12.203], [4.586, 3.763, 13.879], [0.365, 0.417, 9.582], [9.567, 6.902, 5.881], [10.027, 2.557, 16.7], [8.426, 10.011, 11.148], [8.14, 7.048, 11.476], [9.976, 4.324, 5.849], [4.895, 9.647, 8.569], [7.15, 6.618, 8.482], [6.222, 2.207, 5.688], [9.412, 6.132, 11.901], [9.923, 10.027, 10.54], [7.487, 4.775, 5.416], [0.604, 3.731, 7.973], [3.409, 4.463, 6.408], [5.507, 8.925, 7.251], [6.265, 3.812, 5.974], [5.368, 2.614, 11.134], [0.673, 4.732, 13.34], [0.049, 7.833, 8.27], [9.42, 4.779, 18.566], [2.859, 7.511, 6.869], [5.84, 4.782, 13.868], [9.984, 9.557, 6.27], [8.476, 0.947, 11.927], [9.77, 0.587, 6.762], [8.68, 4.161, 22.578], [1.688, 9.412, 22.585], [6.931, 10.826, 23.064], [3.431, 1.766, 24.592], [7.466, 7.827, 20.349], [8.722, 7.291, 16.012], [3.936, 2.447, 17.019], [5.182, 2.913, 24.166], [-0.047, 5.367, 20.891], [2.656, 1.035, 18.013], [3.436, 9.458, 24.544], [8.841, 10.876, 17.216], [3.55, 4.805, 20.6], [1.684, 6.69, 22.776], [6.934, 7.017, 24.588], [10.355, 10.609, 20.874], [6.932, 5.576, 23.062], [1.683, 4.163, 22.581], [8.024, 9.38, 15.959], [5.186, 4.159, 22.579], [3.432, 10.825, 23.067], [3.316, 0.648, 20.877], [8.682, 9.41, 22.582], [3.426, 5.901, 18.547], [-0.066, 7.017, 24.59], [5.181, 1.439, 22.778], [6.933, 1.768, 24.588], [5.489, 8.71, 16.822], [6.158, 10.168, 15.626], [0.45, 7.247, 17.74], [8.682, 2.914, 24.163], [3.434, 4.208, 24.538], [7.983, 9.603, 18.549], [1.685, 8.162, 24.168], [1.683, 1.44, 22.777], [-0.068, 1.768, 24.59], [3.435, 7.015, 24.588], [2.0, 1.005, 14.979], [2.031, 9.283, 19.181], [7.959, 6.947, 17.87], [-0.067, 10.827, 23.066], [3.433, 5.576, 23.062], [1.499, 0.653, 19.927], [3.124, 7.424, 17.247], [3.65, 9.543, 17.547], [0.118, 4.451, 17.094], [6.998, 10.655, 20.953], [4.206, 4.053, 18.228], [0.157, 8.104, 15.197], [5.184, 8.162, 24.164], [1.683, 2.913, 24.166], [-0.068, 9.458, 24.541], [5.208, 0.68, 20.303], [9.978, 7.882, 20.086], [4.913, 9.484, 19.188], [8.683, 1.437, 22.776], [8.721, 6.102, 19.814], [5.181, 9.411, 22.579], [6.422, 8.077, 18.652], [5.696, 2.669, 20.532], [5.184, 6.688, 22.773], [2.215, 6.742, 19.993], [6.93, 9.459, 24.538], [2.045, 6.859, 13.096], [6.933, 4.21, 24.54], [1.616, 4.807, 18.547], [-0.07, 4.21, 24.537], [-0.067, 5.578, 23.063], [8.684, 8.162, 24.167], [8.684, 6.689, 22.776], [8.354, 1.681, 18.762], [8.628, 9.535, 20.495], [1.758, 5.906, 15.574], [1.21, 9.84, 14.607], [1.062, 1.421, 16.667], [5.564, 4.374, 20.06], [1.259, 2.688, 20.105], [5.256, 6.442, 19.072], [3.692, 8.761, 11.967], [0.185, 0.496, 18.184], [1.219, 7.658, 10.645], [10.24, 10.772, 15.592], [1.808, 9.38, 16.53], [6.958, 2.353, 18.07], [1.054, 7.85, 19.346], [4.863, 7.207, 13.814], [2.007, 3.105, 16.626], [7.301, 6.844, 14.774], [7.151, 1.404, 16.462], [3.019, 8.967, 14.45], [2.021, 8.224, 12.056], [4.414, 0.445, 16.304], [6.711, 4.026, 18.457], [5.375, 1.559, 18.399], [1.556, 4.44, 20.455], [1.5, 7.548, 16.333], [7.072, 5.274, 20.793], [1.046, 9.524, 12.751]]}, "run_times": ["melt and quench of 2 cells with the learned potential PET-MAD, 64 runs (170 atoms): 2,487 to 5,472 s each on 4 vCPUs (AMD EPYC, Intel Xeon).", "r²SCAN relaxation, 128 runs (170 atoms): 121 to 1,749 s each on 16 vCPUs (AMD EPYC, Intel Xeon).", "HSE06 single point, 4 runs (170 atoms): 461 to 986 s each on 16 vCPUs (AMD EPYC, Intel Xeon)."]}